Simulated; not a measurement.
{"defect": "B in place of Si", "passivant": "H", "place": "0.7 Å into the Si from interface 1, the (001) interface of Si₀.₇₅Ge₀.₂₅ under Si", "stack": "Si₀.₇₅Ge₀.₂₅ on Si(001)", "series": ["H beside B on the Si site of Si in a stack of Si₀.₇₅Ge₀.₂₅ on Si(001), by its depth at interface 1, the (001) interface of Si₀.₇₅Ge₀.₂₅ under Si"], "model": "The clean cell has 240 atoms and is 12.2 × 12.2 Å in the plane. It repeats 17 Å of Si₀.₇₅Ge₀.₂₅ and 16 Å of Si, with no vacuum. The cell is a coherent (001) superlattice of 17 Å of Si₀.₇₅Ge₀.₂₅ and 16 Å of Si, with Si's r²SCAN lattice constant in the plane (a = 5.444 Å). The Si₀.₇₅Ge₀.₂₅ is compressed by 0.9%. The alloy is quasi-random, with nearly its mean composition in each plane, and its band edges are those of a small cell that was chosen to match larger random ones'. It was built from the ideal lattices, and r²SCAN relaxed its atoms and, with the alloy ordered, its period.", "method": "Plane-wave PAW DFT in our DFT code, with waves that fade out about a cutoff of 510 eV and end at 561, the one k-point (¼, ¼, ¼) and 0.01 eV of Gaussian smearing. The meta-GGA r²SCAN and the screened hybrid HSE06 each relaxed all the atoms, at a fixed lattice. The learned potential PET-MAD, which knows no charge, relaxed 46 starts of the bare defect and 74 with the passivant, and proposed their forms. Rough neutral single points, and then the relaxed states' orbitals, suggested which charges could be stable with the Fermi level between about -0.3 and 1.1 eV on HSE06's scale below. No charge past ±4 was tried, nor past ±2 in a cell that differs from the clean one only by an O atom or an added H. r²SCAN relaxed the likeliest forms, and any that were built by rule, with the charge +1, 0 or −1 when bare and 0, −1 or −2 with the passivant. In each charge that the bare defect or the passivated one held, it also relaxed any new form among the lowest two that another learned potential found from those forms and 32 or more distortions. For the bare and the passivated defect that search had two rounds, whose starts and forms are counted together, repeats included. The second had more and other distortions, and handed up to twice as many forms to r²SCAN. HSE06 relaxed the lowest of them, and further starts. Each charge's lowest state was then solved again with a free spin and a search for lower electronic states. A charge counts only if it stays at the defect, and its periodic images are removed by this study's own solution of Komsa and Pasquarello's model for layered dielectrics. The single points are only of the charges that HSE06 holds. So small a cell can't show a shallow level. A layer's band edges are calculated apart, in the same functional on a k-mesh, and lined up by the potential at its inner atoms. They are the bulk material's, and lack a thin layer's confinement, though a monolayer's are those of the lone sheet. A crystal's have r²SCAN's shift from spin–orbit coupling, which nothing else has, and a glass's lie in the tails of its bands. No energy has vibrations or temperature.", "known_errors": "Against 10 measured activation energies of H₂'s reaction with dangling bonds and of the H's loss, with zero-point terms, HSE06 was 0.35 eV off on average (16% of their size). That missed our marks, but beat predicting no change between like cases. The others' mean misses were: HISS 0.36 eV (17%), r²SCAN 0.39 eV (18%). At the Si and Ge of a channel, its barriers counted from H₂ in the gas were on average 0.33 eV too low (21%), and its energies to free an H atom 0.48 eV too high (18%). Some of the measured barriers count from H₂ dissolved in the oxide, which could move that first error by 0.1 eV (6%) either way. Those are all in Si, SiGe, SiC or SiO₂, and no other material's, passivant's or step's energy was checked. r²SCAN's anharmonic X–H stretches were on average 2.6% from 12 measured ones, some of them on free surfaces. That failed our check, as it did no better between like cases than predicting no change. Against 10 measured levels of dangling bonds at Si and SiC under SiO₂, HSE06 was 0.58 eV off on average (28% of the gap). That failed our check, as it did no better between like cases than predicting no change. On Si its +1/0 levels were on average 0.31 eV too low (28%), and its 0/−1 levels 0.13 eV too high (12%). On SiC those of a C adatom over a second-layer C, which may not be the measured centre, were 2.01 eV too high (62%). Against 46 measured levels of main-group defects in bulk crystals, placed in the middle of such stacks' channels, HSE06 gave a value for 43, and was 0.13 eV off on average (7% of the gap). That missed our marks, but beat predicting no change between like cases. Against 24 measured levels of transition metals placed likewise, HSE06 was 0.18 eV off on average (13% of the gap). That passed our check. Against 7 measured valence offsets of heterojunctions, HSE06 was 0.12 eV off on average (23% of their size). That missed our marks, but beat predicting no change between like cases. HSE06's isotropic hyperfine couplings were a median of 22% from 9 measured ones. That missed our marks, but beat predicting no change between like cases. This stack's HSE06 barrier for holes from Si₀.₇₅Ge₀.₂₅ into Si, as a mean over its interfaces, is 0.04 eV (21%) over the median of 4 laboratories' measurements. A 4×4 k-mesh moved r²SCAN's formation energies of seven defects by up to 0.03 eV (about 1%) in a stack on Si that is 12 Å wide, and a Si vacancy's by 0.18 eV (about 5%) in one of 11 Å. The search for forms had one round unless the method says two, and it can miss a lower one, above all in a glass. After one round, a harder search put some charge over 0.1 eV lower in r²SCAN in 18 of 70 random defects, by 0.55 eV on average (19% of those formation energies) and up to 1.3. After two, a third round did so in 8 of 50 others, by 0.47 eV on average (23% of those formation energies) and up to 1.0. A state with fewer than two unpaired electrons had our DFT code's light search for lower electronic states, and its standard one lowered none of 180 such states. In 139 defects, VASP's r²SCAN levels on the same structures differed by 0.02 eV on average (0.8% of the first layer's HSE06 gap). In 73 cases drawn at random, a wider search from another seed found a passivated form over 0.1 eV lower in r²SCAN for 21, by up to 3.44 eV (74% of its binding energy). In 69 cases, VASP's r²SCAN binding energy on the same structures differed by 0.03 eV on average (0.5%).", "notes": ["In HSE06's charge −1 and −2 the passivant isn't bonded to B241, as it is in the rest. A level between the two sorts moves the passivant, which may have a barrier.", "The lone interstitial: In HSE06's charge +1 it brings the new bonds Si188–H241 and Si199–H241. In HSE06's charge −1 it brings the new bond Si199–H241.", "Bare: Other charges were tried only in r²SCAN, which gave none that HSE06 took up. This cell can't show a shallow level.", "With the passivant: At a level outside the gap of Si₀.₇₅Ge₀.₂₅, one of the two charges would in time give its carrier to those bands. It stays at the defect here, since this thin cell's gap is wider or its own atoms hold it."], "conventions": "Edges, levels and orbitals count from each functional's own valence edge of Si₀.₇₅Ge₀.₂₅, where that layer comes nearest to the bare defect, though a lone interstitial inside that layer counts from the edge at its own place. A built-in field makes that edge vary with depth, which moves any energy that changes the charge. A binding energy is what it takes to remove the passivant, and a reaction energy is negative where passivation gives energy off. An energy at an edge or at mid-gap has the Fermi level there in Si₀.₇₅Ge₀.₂₅, and each defect in its lowest held charge. Atoms keep their numbers in the clean stack, added ones follow those, and z runs across the layers. Each near atom is at its periodic image nearest the defect, so a bond may cross the cell's edge. An IAO charge is an atom's charge in our DFT code's intrinsic atomic orbitals.", "band_edges_eV": {"HSE06": {"Si₀.₇₅Ge₀.₂₅": {"valence": 0.0, "conduction": 0.91}, "Si": {"valence": -0.26, "conduction": 0.86}}, "HISS": {"Si₀.₇₅Ge₀.₂₅": {"valence": 0.0, "conduction": 1.17}, "Si": {"valence": -0.28, "conduction": 1.12}}, "TASK": {"Si₀.₇₅Ge₀.₂₅": {"valence": 0.0, "conduction": 0.83}, "Si": {"valence": -0.25, "conduction": 0.75}}, "r²SCAN": {"Si₀.₇₅Ge₀.₂₅": {"valence": 0.0, "conduction": 0.57}, "Si": {"valence": -0.24, "conduction": 0.52}}, "G₀W₀ from HSE06, in the bulk crystal, on HSE06's scale, with no like correction to the defect's levels": {"known_error": "G₀W₀'s edges aren't shown to be better than the hybrids'. It has no vertex terms or vibrations, its gap of Si is 1.41 eV, or 26% over the 1.12 measured at room temperature, and a start from r²SCAN made seven crystals' gaps 6 to 15% narrower.", "Si₀.₇₅Ge₀.₂₅": {"valence": -0.55, "conduction": 0.62}, "Si": {"valence": -0.81, "conduction": 0.6}}}, "binding_energy_eV": {"against a free H atom": {"with both in charge −1": {"HSE06": 0.34, "HISS": 0.2, "r²SCAN": 0.48}, "at the valence edge": {"HSE06": 2.02, "HISS": 2.29, "r²SCAN": 1.89}, "at mid-gap": {"HSE06": 1.56, "HISS": 1.7, "r²SCAN": 1.6}, "at the conduction edge": {"HSE06": 1.1, "HISS": 1.11, "r²SCAN": 1.32}}, "against interstitial H, as found at one place 6.8 Å into the Si": {"at the valence edge, where HSE06 gives that the charge +1": {"HSE06": 0.88, "r²SCAN": 0.87}, "at mid-gap, where HSE06 gives that the charge +1": {"HSE06": 0.88, "r²SCAN": 0.87}, "at the conduction edge, where HSE06 gives that the charge −1": {"HSE06": 0.09, "r²SCAN": 0.34}}}, "reaction_energy_at_mid-gap_eV": {"exchanging atoms with H₂ molecules": {"HSE06": 0.71, "HISS": 0.56, "r²SCAN": 0.73}}, "effect on the gap of Si₀.₇₅Ge₀.₂₅": {"bare, it has the charge −1 across the gap, as a fixed charge or an ionised acceptor; with the passivant, it is neutral across the gap": ["HSE06", "HISS", "TASK", "r²SCAN"]}, "lowest_held_charges_as_the_Fermi_level_rises_through_that_gap": {"bare": {"HSE06": ["−1"], "HISS": ["−1"], "TASK": ["−1"], "r²SCAN": ["−1"]}, "passivated": {"HSE06": ["0"], "HISS": ["0"], "TASK": ["0"], "r²SCAN": ["0"]}}, "charge_transition_levels_eV": {"bare": "No deep level was found.", "passivated": {"0/−1, which are never the lowest together in HSE06": {"HSE06": 1.67, "HISS": 2.09, "TASK": 1.67, "r²SCAN": 1.4}, "0/−2": {"HSE06": 1.06, "HISS": 1.39, "TASK": 1.01, "r²SCAN": 0.83}, "−1/−2, which are never the lowest together in HSE06": {"HSE06": 0.45, "HISS": 0.68, "TASK": 0.34, "r²SCAN": 0.26}}}, "agreement_of_the_functionals": {"spread_of_the_binding_energy_at_mid-gap": "0.14 eV, or 9% of HSE06's binding energy", "all_give_the_reaction_with_the_elements_one_sign": true}, "bare_at_mid-gap_in_HSE06": [{"charge": "−1", "net_spin_moment_mu_B": 0, "atoms": [{"atom": "B241", "bonds_angstrom": {"Si115": 2.075, "Si116": 2.08, "Si131": 2.08, "Si140": 2.085}, "bond_angles_degrees": [108.8, 108.9, 109.2, 109.5, 110.1, 110.3], "iao_charge": -0.79}], "new_bonds_angstrom": {"Si115–B241": 2.07, "Si116–B241": 2.08, "Si131–B241": 2.08, "Si140–B241": 2.09}, "largest_move_of_a_host_atom_angstrom": {"within 5 Å": 0.28, "beyond": 0.06}, "included_correction_for_periodic_images_eV": 0.04}], "passivated_in_HSE06": [{"charge": "0", "net_spin_moment_mu_B": 0, "atoms": [{"atom": "B241", "bonds_angstrom": {"H242": 1.338, "Si115": 2.064, "Si131": 2.066, "Si116": 2.068}, "bond_angles_degrees": [101.3, 102.7, 104.0, 114.6, 115.1, 116.2], "iao_charge": -0.6}, {"atom": "H242", "bonds_angstrom": {"B241": 1.338, "Si140": 1.614}, "bond_angles_degrees": [175.5], "iao_charge": -0.03}], "new_bonds_angstrom": {"Si115–B241": 2.06, "Si116–B241": 2.07, "Si131–B241": 2.07, "Si140–H242": 1.61, "B241–H242": 1.34}, "largest_move_of_a_host_atom_angstrom": {"within 5 Å": 0.27, "beyond": 0.05}, "included_correction_for_periodic_images_eV": 0.0, "near_atoms_angstrom": {"B241": [-0.16, 0.54, -0.37], "H242": [0.16, -0.54, 0.37], "Si140": [0.61, -1.75, 1.33], "Si115": [-1.76, -0.18, -1.45], "Si116": [1.56, 0.87, -1.47], "Si131": [-0.64, 1.98, 1.03], "Si145": [-1.33, -2.19, 2.58], "Si130": [1.21, -3.43, -0.18], "Si150": [2.41, -0.93, 2.58], "Si110": [2.28, -0.92, -2.86], "Si128": [-3.66, -0.91, -0.2], "Ge105": [-1.29, -2.05, -2.9], "Si126": [3.49, 1.47, -0.21], "Si148": [-2.47, 1.48, 2.48], "Si141": [1.11, 2.67, 2.48], "Si101": [1.13, 2.67, -2.93], "Si129": [-1.3, 3.91, -0.16], "Si108": [-2.5, 1.49, -2.93], "Ge120": [-0.67, -3.98, -1.54]}}, {"charge": "−1", "net_spin_moment_mu_B": 1, "atoms": [{"atom": "B241", "bonds_angstrom": {"Si115": 2.067, "Si131": 2.068, "Si116": 2.079, "Si140": 2.082}, "bond_angles_degrees": [104.5, 109.5, 110.0, 110.1, 111.2, 111.3], "iao_charge": -0.8}, {"atom": "H242", "bonds_angstrom": {"Si140": 1.668}, "iao_charge": -0.07}], "new_bonds_angstrom": {"Si115–B241": 2.07, "Si116–B241": 2.08, "Si131–B241": 2.07, "Si140–B241": 2.08, "Si140–H242": 1.67}, "largest_move_of_a_host_atom_angstrom": {"within 5 Å": 0.34, "beyond": 0.06}, "hirshfeld_spins": {"H242": 0.16, "Si130": 0.13, "Si145": 0.12, "Si140": 0.1}, "hyperfine_couplings_MHz": [{"atom": "H242", "isotope": "H-1", "isotropic": 488.9, "principal_values": [486.7, 487.8, 492.2]}, {"atom": "Si145", "isotope": "Si-29", "isotropic": -202.1, "principal_values": [-234.8, -186.4, -185.0]}, {"atom": "Si130", "isotope": "Si-29", "isotropic": -166.9, "principal_values": [-194.7, -153.7, -152.4]}, {"atom": "Si132", "isotope": "Si-29", "isotropic": -19.2, "principal_values": [-26.3, -16.1, -15.3]}], "localised_orbitals": [{"eV": 0.88, "spin": "down", "filling": 0.0, "share_on_the_near_atoms": 0.38, "largest_shares": {"H242": 0.13, "Si145": 0.08, "Si130": 0.08, "Si140": 0.05}}], "included_correction_for_periodic_images_eV": 0.03}, {"charge": "−2", "net_spin_moment_mu_B": 0, "atoms": [{"atom": "B241", "bonds_angstrom": {"Si115": 2.049, "Si131": 2.055, "Si116": 2.072, "Si140": 2.08}, "bond_angles_degrees": [95.9, 111.0, 111.6, 112.1, 112.2, 113.2], "iao_charge": -0.83}, {"atom": "H242", "bonds_angstrom": {"Si140": 1.703}, "iao_charge": -0.23}], "new_bonds_angstrom": {"Si115–B241": 2.05, "Si116–B241": 2.07, "Si131–B241": 2.06, "Si140–B241": 2.08, "Si140–H242": 1.7}, "largest_move_of_a_host_atom_angstrom": {"within 5 Å": 0.49, "beyond": 0.09}, "localised_orbitals": [{"eV": 0.31, "spin": "both", "filling": 1.0, "share_on_the_near_atoms": 0.59, "largest_shares": {"Si145": 0.17, "H242": 0.14, "Si140": 0.07, "Si130": 0.04}}], "included_correction_for_periodic_images_eV": 0.16}], "hydrogen's_vibrations_in_r²SCAN": {"charge": "0", "harmonic_modes_of_its_H_with_all_other_atoms_held_per_cm": [393, 402, 1957], "their_zero_point_energy_eV": {"H": 0.171, "D": 0.121}}, "higher_forms_with_the_passivant": {"charge 0": {"r²SCAN": [{"eV_higher": 0.31, "net_spin_moment_mu_B": 0, "new_bonds_angstrom": {"Si115–B241": 2.08, "Si116–B241": 2.09, "Si130–H242": 1.57, "Si131–B241": 2.09, "Si140–B241": 2.02, "Si140–H242": 1.62}, "broken_bonds_angstrom": {"Si130–Si140": 3.19}}]}, "charge −1": {"HSE06": [{"eV_higher": 0.06, "net_spin_moment_mu_B": 1, "new_bonds_angstrom": {"Si115–B241": 2.06, "Si116–B241": 2.09, "Si131–B241": 2.08, "Si140–B241": 2.09, "Si141–H242": 1.67}}], "r²SCAN": [{"eV_higher": 0.06, "net_spin_moment_mu_B": 1, "new_bonds_angstrom": {"Si115–B241": 2.07, "Si116–B241": 2.09, "Si131–B241": 2.08, "Si131–H242": 1.8, "Si140–B241": 2.09, "Si141–H242": 1.67}}]}, "charge −2": {"r²SCAN": [{"eV_higher": 0.11, "net_spin_moment_mu_B": 0, "new_bonds_angstrom": {"Si115–B241": 2.06, "Si116–B241": 2.08, "Si131–B241": 2.08, "Si140–B241": 2.09, "Si141–H242": 1.69}}]}}, "run_times": ["r²SCAN relaxation in our DFT code, 22 runs (240 to 241 atoms): 38 to 310 s each on 16 vCPUs (AMD EPYC, Intel Xeon).", "search of the defect's forms with the learned potential PET-MAD, 6 runs (240 to 241 atoms): 134 to 486 s each on 16 vCPUs (AMD EPYC, Intel Xeon).", "r²SCAN single point with a search for lower states in our DFT code, 4 runs (240 to 241 atoms): 111 to 173 s each on 16 vCPUs (AMD EPYC).", "r²SCAN rough single points on the proposed forms in our DFT code, 12 runs (240 to 241 atoms): 20 to 242 s each on 16 vCPUs (AMD EPYC, AMD EPYC 9755, Intel Xeon, Intel Xeon 6975P-C).", "r²SCAN relaxation in our DFT code, 40 runs (240 to 241 atoms): 10 to 21 s each on one H100.", "relaxations with a learned potential, and not DFT, 14 runs (240 to 241 atoms): 2 to 12 s each on one shared H100.", "r²SCAN single point with a search for lower states in our DFT code, 4 runs (240 to 241 atoms): 12 to 15 s each on one H100.", "HSE06 relaxation in our DFT code (240 atoms): 15 s on one H200.", "HSE06 single point with a search for lower states in our DFT code, 4 runs (240 to 241 atoms): 35 to 42 s each on one H200.", "HSE06 relaxation in our DFT code, 5 runs (240 to 241 atoms): 15 to 28 s each on one H100.", "HSE06 single point with a search for lower states in our DFT code, 4 runs (240 to 241 atoms): 38 to 42 s each on one H100.", "HISS single point with a search for lower states in our DFT code, 4 runs (240 to 241 atoms): 50 to 54 s each on one H100.", "HISS single point with a search for lower states in our DFT code (240 atoms): 59 s on one H200.", "TASK single point with a search for lower states in our DFT code, 4 runs (240 to 241 atoms): 12 to 15 s each on one H100.", "TASK single point with a search for lower states in our DFT code (240 atoms): 140 s on 16 vCPUs (AMD EPYC).", "r²SCAN displacements of hydrogen in our DFT code (241 atoms): 402 s on 16 vCPUs (AMD EPYC 9755).", "HSE06 relaxation in our DFT code, 2 runs (241 atoms): 200 to 261 s each on 16 vCPUs (AMD EPYC).", "HSE06 relaxation in our DFT code, 2 runs (241 atoms): 373 to 400 s each on 32 vCPUs (AMD EPYC)."]}